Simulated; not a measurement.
{"formula": "SrIn2O4", "space_group": "Pnma", "property": "point defect", "of": {"defect": "Sr vacancy"}, "method": {"name": "HSE06 supercell at one k-point, with the atoms relaxed from where r²SCAN left them after a search in PBEsol, and corrected for its size, with r²SCAN's changes of energy in a larger supercell of 168 atoms", "program": "VASP 6.6.1, with our DFT code for the band gap and the permittivities, and pydefect 0.10.1 for the correction", "known_error": "This sort of defect wasn't checked systematically, but donors' levels deeper than 0.1 eV were 0.3 eV from measured ones on average, and anion vacancies' 0.5 eV; it binds localised holes less deeply than our study in r²SCAN, by up to 2 eV in the widest gaps; those tests had no larger supercell and no relaxation in the hybrid."}, "notes": ["Charges from +4 to −2 were calculated, in a supercell of 84 atoms whose images lie 9.8 Å apart. There, at one mean-value k-point, away from Γ, VASP relaxed 52 defect structures with PBEsol, and then, with r²SCAN, the best at each charge that the defect held. A relaxation stops, often at its first step in the second functional, once it is predicted to gain under 4 meV more in the first or 8 meV in the second, and that gain is counted. One that runs out of steps may have up to 50 meV left. The size correction (after Kumagai and Oba) uses a static permittivity of 12.5 to 14.5 by axis.", "At a charge of 0 or above, the vacancy's holes can bond the anions around it in many ways. So further starting structures brought those anions together, or moved one towards the empty site. The most promising new structures, if any, were also relaxed in r²SCAN, and count where it finds them clearly lower. A still lower one isn't ruled out.", "Only the nearest neighbours are listed, so longer bonds may be left out.", "The remaining notes are on the crystal's structure and ground state.", "The gap in r²SCAN is typically 20 to 30% too narrow, by our tests."], "structure": {"cell": {"a": 9.85, "b": 3.276, "c": 11.531}, "sites": [["Sr", "4c", 0.2442, 0.25, 0.1526], ["In", "4c", 0.0695, 0.25, 0.3887], ["In", "4c", 0.0812, 0.25, 0.8939], ["O", "4c", 0.0805, 0.25, 0.5745], ["O", "4c", 0.2933, 0.25, 0.8334], ["O", "4c", 0.3792, 0.25, 0.5211], ["O", "4c", 0.4773, 0.25, 0.2828]], "relaxed_in": "r²SCAN", "starting_structure": "a measured one from the Crystallography Open Database"}, "values": {"host_band_gap_eV": 3.48, "stable_charges": [3, 2, 1, 0, -2], "transition_levels": [{"charges": "+3/+2", "above_valence_band_eV": 0.42, "below_conduction_band_eV": 3.06}, {"charges": "+2/+1", "above_valence_band_eV": 0.72, "below_conduction_band_eV": 2.76}, {"charges": "+1/0", "above_valence_band_eV": 0.87, "below_conduction_band_eV": 2.61}, {"charges": "0/-2", "above_valence_band_eV": 1.23, "below_conduction_band_eV": 2.25}]}, "ground_state": {"method": "r²SCAN", "program": "our DFT code", "energy_above_hull_meV_per_atom": 0, "magnetic_order": "none"}, "notes_on_the_results": {"notes": ["VASP then relaxed the perfect cell and eight of the defect's structures in HSE06, on the same lattice. The perfect cell's atoms moved by up to 0.01 Å, which gained 0.02 eV, and the defect's structures were given the same moves beforehand. The valence-band top is the perfect cell's highest level, moved by r²SCAN's step from its k-point to the true top. The gap of 3.48 eV is HSE06's by our DFT code on r²SCAN's structure, plus the 0.02 eV by which relaxing widened it at the cell's k-point.", "With r²SCAN, VASP also relaxed the states that are stable or nearly so in a larger supercell, of 168 atoms whose images lie 13.9 Å apart, and corrected them likewise. That changed their energies by −0.22 eV at +3, −0.23 eV at +2, −0.06 eV at 0, −0.08 eV at −1 and −0.11 eV at −2. HSE06 wasn't run in that cell, and its energies at those charges are given the same changes.", "As the Fermi level rises through the gap, the defect's charge goes from +3 to +2, then +1, then 0, then −2. (+3/+2) lies 0.42 eV above the valence-band top and 3.06 eV below the conduction-band bottom. (+2/+1) lies 0.72 eV above the valence-band top and 2.76 eV below the conduction-band bottom. (+1/0) lies 0.87 eV above the valence-band top and 2.61 eV below the conduction-band bottom. (0/−2) lies 1.23 eV above the valence-band top and 2.25 eV below the conduction-band bottom. It takes more than one electron at once (negative U), and there the charge −1 lies 0.34 eV higher.", "Counting from the valence-band top, the study from r²SCAN's energies, in HSE06's gap of 3.46 eV on r²SCAN's structure, has (+3/+2) at 0.62 eV; (+2/0) at 0.69 eV; (0/−1) at 1.05 eV; (−1/−2) at 1.18 eV. That study's energy at a charge of −1 isn't plain r²SCAN's, whose self-interaction tends to spread a carrier. The trapped hole's energy is taken from its orbital, as calculated in the same structure without that carrier.", "At a charge of −2, its 8 nearest O (at first 2.54 to 2.74 Å away) move about 0.15 Å outwards. At a charge of 0, one O atom nearby moves 1.2 Å, and then has 1 O at 1.49 Å. At a charge of +1, with one unpaired electron and 93% of the atoms' spin on two O, one O atom nearby moves 1.2 Å, and then has 1 O at 1.32 Å. At a charge of +2, one O atom nearby moves 1.2 Å, and then has 1 O at 1.47 Å, while one other O atom moves 1.2 Å, and 4 atoms have between them formed 2 O–O bonds of 1.47 Å. At a charge of +3, with one unpaired electron and 94% of the atoms' spin on four O, one O atom nearby moves 1.3 Å, and then has 1 O at 1.39 Å, while one other O atom moves 1.3 Å, and 4 atoms have between them formed 2 O–O bonds of 1.39 Å.", "The defect's own relaxation in HSE06 gained 0.20 eV at +4, 0.08 eV at +3, 0.16 eV at +2, 0.19 eV at +1, 0.08 eV at 0, 0.30 eV at −1 and 0.01 eV at −2. With self-interaction taken out, the study in r²SCAN traps a hole 1.18 eV from the valence-band top, at a charge of −1. Methods can differ by half an eV or more on such a carrier, even on one structure.", "The following capture's numbers are only for information, and aren't settled, since one of its two states isn't counted as stable. At a charge of 0 the defect can capture an electron from the conduction-band bottom, which frees 1.91 eV. Its luminescence isn't settled, since with the atoms held the charge of −1 didn't stay on the defect, so these numbers are only for information. The atoms then move, by 6.4 amu^½ Å in mass-weighted distance, and give 2.67 eV to phonons, which is more than that, so it gives off no light. Of that relaxation, 0.18 eV is the correction for the cell's size, mostly for the ions' polarisation beyond it. The motion and its forces are only those within the cell. By the forces that set off that motion, the phonons' mean energy is 7 meV, and so the Huang–Rhys factor is 395. The two states' parabolas cross 0.05 eV up, which is the classical barrier to capture without light. Any error in HSE06's gap passes into these energies. This capture is at the level (0/−1), 1.58 eV above the valence-band top and 1.91 eV below the conduction-band bottom. That isn't among the levels above, since the state at a charge of −1 misses being stable by 0.34 eV where it comes nearest. In that state, with one unpaired electron and 70% of the atoms' spin on one O, its 8 nearest O (at first 2.54 to 2.74 Å away) move about 0.1 Å outwards.", "The charge +1 is stable by only 0.08 eV, which is within this method's error, so it may not be stable at all. The larger supercell raises the level (+2/+1) by 0.23 eV, or 7% of the gap. That move may be false, since the charge +1 wasn't run there and got no change. In the study in r²SCAN, the last hole at a charge of +3 and +1 is bound hardly more deeply, if at all, than one that traps itself in the perfect crystal, which gains 0.47 eV with its self-interaction avoided. So it may belong or pass to the host, and those charges may not be stable. HSE06 often makes so wide a gap too narrow, by a few tenths of an eV or, in the widest, by over 2 eV, so levels may lie further from one edge or both than is given, and one just inside the true gap may be missed."]}, "run_times": {"this_property": ["Our DFT code, r²SCAN single point (28 atoms, 24 k-points): 14 s on 4 vCPUs (Intel Xeon 6975P-C).", "Our DFT code, HSE06 single point with band energies (28 atoms, 24 k-points, bands at 7 k-points): 2.5 min on 16 vCPUs (AMD EPYC).", "Our DFT code, r²SCAN single point with band energies (28 atoms, 81 k-points, bands at 4 k-points): 41 s on 4 vCPUs (Intel Xeon Platinum 8259CL).", "Our DFT code, r²SCAN DFPT Γ-point phonons, permittivity and Born charges with their ground state (28 atoms, 48 k-points, further k-points of its own for the field's response): 22 min on 4 vCPUs (Intel Xeon Platinum 8259CL).", "pydefect, finite-size charge corrections, 66 runs: 2 to 6 s each on 4 vCPUs, summing to 3.1 min.", "Its runs, timed or not, include those on the perfect crystal, and the semilocal search for the defect's structures."]}}